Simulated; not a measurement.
{"formula": "FePt4CuGa2", "space_group": "P4/mmm", "property": "plasma frequency and Fermi velocity", "method": {"name": "r²SCAN", "program": "The DFT code and BoltzTraP2 26.3.1", "known_error": "In our tests on 28 metals, its plasma frequencies missed the measured ones by 13% in the median and were mostly too high, most of all in the magnets Fe and FeSn, at 1.7 and 2.6 times the measured."}, "notes": ["BoltzTraP2 interpolated the bands from 432 irreducible k-points. The sums over the Fermi surface are at 300 K, without spin–orbit coupling. The plasma frequency is Drude's, unscreened. All electrons are taken to have one mean free path λ, which isn't calculated. Correlations that make electrons heavier are left out.", "These are the figures of the magnetic order that is given, and can change much with that order.", "The remaining notes are on the crystal's structure and ground state.", "r²SCAN puts the magnetic metals Cr, Fe and Co too low in energy beside many of their compounds, so one that has been made can seem unstable, most of all where that element is among its competing phases.", "r²SCAN can give a metal moments that are too large, or that the real one lacks, and can choose the wrong order."], "values": {"plasma_frequency_eV": 6.29, "rms_fermi_velocity_1e5_m_per_s": 7.76, "resistivity_times_mean_free_path_1e-16_ohm_m2": 11.0, "lowest_plasma_frequency_eV": 4.79, "highest_plasma_frequency_eV": 6.91, "resistivity_times_mean_free_path_along_best_axis_1e-16_ohm_m2": 9.12, "resistivity_times_mean_free_path_along_worst_axis_1e-16_ohm_m2": 18.8, "spin_polarisation_of_current_percent": 46}, "structure": {"cell": {"a": 4.509, "c": 5.587}, "sites": [["Fe", "1a", 0, 0, 0], ["Pt", "4i", 0, 0.5, 0.2487], ["Cu", "1d", 0.5, 0.5, 0.5], ["Ga", "1b", 0, 0, 0.5], ["Ga", "1c", 0.5, 0.5, 0]], "relaxed_in": "r²SCAN", "starting_structure": "a calculated one from the Open Quantum Materials Database"}, "ground_state": {"method": "r²SCAN", "program": "dft", "energy_above_hull_meV_per_atom": 49, "magnetic_order": "ferromagnetic"}, "notes_on_the_results": {"notes": ["The plasma frequency is 6.91 eV in the ab plane and 4.79 along c, with a root mean square of 6.29.", "The resistivity times λ is 9.12 × 10⁻¹⁶ Ω m² in the ab plane and 18.8 along c, with a harmonic mean of 11.0.", "The mean plasma frequency is 5.38 eV for the majority spin and 3.25 eV for the minority spin, which add in squares. In these sums the two spins have 0.14 and 0.22 states per eV and atom, with root-mean-square velocities of 10.7 and 5.11 × 10⁵ m/s. With one relaxation time, the current's spin polarisation is 46%, in favour of the majority spin."]}, "run_times": {"this_property": ["r²SCAN single point with band energies, 5 runs (8 atoms, 768 k-points, spin-polarised): from 13 s (bands at 75 k-points) to 27 s (bands at 320 k-points) on 16 vCPUs (AMD EPYC), summing to 1.7 min.", "BoltzTraP2, band interpolation and Boltzmann transport, 3 runs (8 atoms, 12 bands): from 22 s (180 irreducible k-points) to 23 s (75 irreducible k-points) on 4 vCPUs (AMD EPYC), summing to 67 s.", "Together these used 32 vCPU-minutes."]}}